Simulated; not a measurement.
{"formula": "Li2CaGeSe4", "space_group": "I-42m", "property": "electric field gradients and quadrupole couplings", "method": {"name": "r²SCAN", "program": "dft", "known_error": "In our tests on 74 crystals, 83 quadrupole couplings of various elements lay typically 10% from the measured ones, and within 25% four times in five, though small ones can be far off."}, "notes": ["The gradients are for atoms at rest. Vzz is the tensor's principal value of largest size. A coupling is the size of eQVzz/h, for the isotope's tabulated quadrupole moment Q (Stone, IAEA, INDC(NDS)-0833, 2021).", "The remaining notes are on the crystal's structure and ground state.", "The gap in r²SCAN is typically 20 to 30% too narrow, by our tests."], "structure": {"cell": {"a": 6.869, "c": 7.821}, "sites": [["Li", "4d", 0, 0.5, 0.25], ["Ca", "2a", 0, 0, 0], ["Ge", "2b", 0, 0, 0.5], ["Se", "8i", 0.1992, 0.1992, 0.3287]], "relaxed_in": "r²SCAN", "starting_structure": "a calculated one, made by putting other elements into a structure from the Materials Project or the Crystallography Open Database and relaxing it with the learned potential PET-OMat"}, "values": {"sites": {"Li": {"Vzz_1e21_V_per_m2": 0.189, "asymmetry": 0.0, "Vzz_axis": "along c", "isotope": "7Li", "quadrupole_coupling_size_MHz": 0.183, "highest_NQR_line_MHz": 0.091}, "Ca": {"Vzz_1e21_V_per_m2": -0.65, "asymmetry": 0.0, "isotope": "43Ca", "quadrupole_coupling_size_MHz": 0.646, "highest_NQR_line_MHz": 0.138}, "Ge": {"Vzz_1e21_V_per_m2": 0.69, "asymmetry": 0.0, "isotope": "73Ge", "quadrupole_coupling_size_MHz": 3.26, "highest_NQR_line_MHz": 0.543}, "Se": {"Vzz_1e21_V_per_m2": 32.6, "asymmetry": 0.24}}}, "ground_state": {"method": "r²SCAN", "program": "dft", "energy_above_hull_meV_per_atom": 19, "magnetic_order": "none"}, "run_times": {"this_property": ["r²SCAN single point with electric field gradients (8 atoms, 192 k-points): 18 s on 4 vCPUs (Intel Xeon)."]}}